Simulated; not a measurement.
{"formula": "V3CrAl2", "space_group": "Cmmm", "property": "magnetic ground state among collinear orders", "method": {"name": "r²SCAN", "program": "dft", "known_error": "On metals of V to Ni other than oxides and halides in our tests, it told rightly whether a magnet has a net moment or is an antiferromagnet in 82 of 96, made strong magnets' net moments 14% too large on average, and gave moments to 13 of 22 that have no magnetic order. Its competing phases and elements may have used any of our builds. Put on one zero, their energies agreed within 0.13 meV per atom in nine of ten, but about one magnetic run in fifty ended in another state."}, "notes": ["The moments are spins alone, and a site's is that within a sphere whose radius is about 0.4 of its atom's shortest bond.", "A label such as V1 counts that element's sites, in the structure's order.", "r²SCAN puts the magnetic metals Cr, Fe and Co too low in energy beside many of their compounds, so one that has been made can seem unstable, most of all where that element is among its competing phases.", "Plain r²SCAN's moments in the antiferromagnetic metals that we tested were about right where the measured ones are large, but 1 to 2 μB too high where those are about 2 μB or less. Plain r²SCAN also gives moments, small or large, to many metals that have no magnetic order.", "r²SCAN's large moments on V made several metals' volumes over 5% too large in our tests."], "caution": "Some of these results are doubtful; see the notes after them.", "structure": {"cell": {"a": 4.099, "b": 10.027, "c": 8.335}, "sites": [["V", "4k", 0, 0, 0.2416], ["V", "8n", 0, 0.331, 0.2576], ["Cr", "4i", 0, 0.1807, 0], ["Al", "2b", 0.5, 0, 0], ["Al", "2c", 0.5, 0, 0.5], ["Al", "4j", 0, 0.1634, 0.5]], "relaxed_in": "r²SCAN", "starting_structure": "a calculated one from the Alexandria database"}, "values": {"magnetic_order": "antiferromagnetic", "kind_of_order_is_decided_in_this_method": true, "net_moment_μB_per_formula_unit": 0.0, "site_moments_μB": {"V1": [1.58, -1.58], "V2": [1.56, -1.56], "Cr": [2.46, -2.46]}, "list_of_orders": [{"order": "the ground state's order (spins opposed in all of the Cr–Cr pairs at 2.48 Å, all of the Cr–V2 pairs at 2.62 Å, all of the V1–V2 pairs at 2.66 Å, none of the V1–V1 pairs at 4.03 Å and all of the V2–V2 pairs at 4.04 Å)", "energy_meV_per_magnetic_atom": -163}, {"order": "spins opposed in all of the Cr–Cr pairs at 2.48 Å, all of the Cr–V2 pairs at 2.62 Å, all of the V1–V2 pairs at 2.66 Å, none of the V1–V1 pairs at 4.03 Å and none of the V2–V2 pairs at 4.04 Å", "energy_meV_per_magnetic_atom": -109}, {"order": "spins opposed in all of the Cr–Cr pairs at 2.48 Å, half of the Cr–V2 pairs at 2.62 Å, all of the V1–V2 pairs at 2.66 Å, all of the V1–V1 pairs at 4.03 Å and all of the V2–V2 pairs at 4.04 Å", "energy_meV_per_magnetic_atom": -88}, {"order": "spins opposed in none of the Cr–Cr pairs at 2.48 Å, none of the Cr–V2 pairs at 2.62 Å, all of the V1–V2 pairs at 2.66 Å, none of the V1–V1 pairs at 4.03 Å and none of the V2–V2 pairs at 4.04 Å (0.4 to 1.0 μB on V and 0.7 μB on Cr)", "energy_meV_per_magnetic_atom": 0}]}, "ground_state": {"method": "r²SCAN", "program": "dft", "energy_above_hull_meV_per_atom": 84}, "notes_on_the_results": {"notes": ["By their coarse meshes of k-points, the list's energies can be several meV off.", "Spins are opposed in all of the Cr–Cr pairs at 2.48 Å and in all of the V2–V2 pairs at 2.61 Å.", "This is the lowest state found from 88 collinear starts. The list's distances and energies, per V or Cr atom, are from rougher runs with fewer k-points, on one structure close to the final one. With the two compared states relaxed and with the full k-points, this state lies 86 meV per V or Cr atom below the state without moments. The list leaves out further states, from −33 up."]}}